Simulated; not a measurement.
{"material": "amorphous SiO₂/largely crystalline HfO₂ with an oxide layer of 75% Po and 25% Dy", "family": "dipole layers between amorphous silica and largely crystalline hafnia", "design": {"dopant": "Dy", "codopant": "Po", "share": 75}, "added_cations_1e14_per_cm2": {"Dy": 1.81, "Po": 5.44}, "method": "Learned potentials made this structure. NEP89 quenched the two films, and PET-MAD relaxed them, and then, with every mass set to 25 u, melted the middle of the stack at 5000 K, held it at 3200 K for 4.5 ps, cooled it to 1400 K in 9 ps and then to 100 K, and relaxed it. r²SCAN in our DFT code at 500 eV (PAW, Γ point, dipole correction) then relaxed it for up to 12 steps, towards 0.12 eV/Å. Atoms tagged 0 stayed where the potentials put them, and those tagged 2 moved as one body. The undoped stacks' and crystalline oxides' values were calculated beforehand in our DFT code, with the same PAW files. A threshold shift is the vacuum step of a blank, which is the same stack with a layer of HfO₂, less this stack's. The learned potential is poor for open 4f shells, so it melted Y in place of Dy, and only the DFT relaxation tells the two apart. There Dy is trivalent, with its 4f electrons held in the core, so their levels are left out of the gap.", "check_against_measurements": "This method missed its check: for six elements, differences between mean shifts were 0.32 V off, where 0.25 was allowed and predicting no change gives 0.44. That supports a large change's direction, and not its size. The other quantities are unchecked. Measured with Dy alone, in other stacks: about −0.25 V from a 1 nm cap, of which an unknown share reached the interface (Van Elshocht et al., Journal of Vacuum Science and Technology B 27, 209, 2009). No measured shift was compared for Po.", "limits": "There is no silicon channel, gate metal or fixed charge, and the layer was put at the interface by hand. The potentials have no explicit long-range electrostatics. PET-MAD's energies favour large dipoles more than r²SCAN's do, so it probably exaggerates differences between layers. The slab's free faces can set its gap. The melt's height is fixed by an assumed volume for each oxide, which the added thickness mostly repeats.", "note": "This is one small glass. Its step scatters from glass to glass by 0.6 to 1.2 V, depending on the layer, so only the mean of many is a prediction. A state's shares are as our DFT code divides it among the atoms, and another division would give other shares.", "caution": "Some of these results are doubtful; see the notes after them.", "zero_of_the_shifts": "The blank only adds HfO₂ to HfO₂, which should shift nothing, yet its vacuum step lies 0.26 ± 0.05 V from that of the stack with no layer, for an unknown cause. So the zero of these shifts is unsure by about that much, and those from the blank were mostly more negative than the measured ones.", "threshold_shift_of_all_cells_V": {"mean": -0.756, "standard_error": 0.068, "cells": 127, "mean_from_the_stack_with_no_layer": -0.495}, "r2SCAN": {"vacuum_step_hafnia_less_silica_eV": -0.21, "slab_gap_eV": 2.967, "highest_filled_state_shares": {"Si": 0.0, "O": 0.95, "Hf": 0.05, "Po": 0.0, "Dy": 0.0}, "lowest_empty_state_shares": {"Si": 0.01, "O": 0.45, "Hf": 0.01, "Po": 0.53, "Dy": 0.01}, "threshold_shift_V": -0.411, "largest_force_left_eV_per_angstrom": 0.085, "dopants": {"Dy": {"effective_coordination_number": 5.57, "oxygen_bond_angstrom": 2.269, "share_of_its_oxygens_on_Si": 0.36, "share_of_its_oxygens_on_Hf": 0.64}, "Po": {"effective_coordination_number": 3.93, "oxygen_bond_angstrom": 2.096, "share_of_its_oxygens_on_Si": 0.38, "share_of_its_oxygens_on_Hf": 0.38}}, "Si_O_Si_bridges": 41, "oxygens_on_one_Si": 14, "O_O_bonds": 0}, "structure_from_the_learned_potentials": {"cell_angstrom": [10.5, 10.5, 30.0], "elements": "Si O O Si Si O O O O Si O O O Si O Si O Si O O O O Si O Si Si Si Si O O Si O O O Si Si Si Si O O O O Si O O O Si O O O O O O O O Si O O O O O O O O O Si O Si O Si O Si O O O Hf O O Hf O Hf Hf Hf O O Hf Hf O Hf O O O Hf O Hf O O O O O Hf Hf O O Hf O Hf O O O O O O Hf Hf O O Hf O O O O O Hf O Hf O O O Hf O Hf O O O Hf Hf O O Hf O O O O Po Dy O O Po O O Po O O Po O O O O O Dy O Po Po O O O", "tags": "01111010111010101101110001110011001101001000010100111111110111100010000121221121212121122221121111212221221111211112212212112222221221121211212111111111111111111111111", "positions_angstrom": [[6.169, 8.598, 8.696], [1.107, 9.958, 11.477], [9.801, 3.181, 9.906], [9.991, 9.966, 11.187], [8.011, 6.004, 12.064], [3.147, 6.063, 6.936], [3.524, 6.266, 10.799], [7.966, 6.501, 6.193], [5.363, 8.124, 10.014], [1.157, 9.053, 15.237], [8.366, 1.757, 14.669], [3.481, 0.656, 8.356], [4.783, 10.258, 17.009], [1.668, 5.991, 7.627], [5.26, 6.736, 12.345], [1.436, 3.488, 6.327], [2.044, 9.046, 13.834], [4.56, 1.334, 13.589], [7.749, 8.847, 8.887], [6.149, 7.353, 15.371], [5.102, 1.379, 10.341], [1.381, 7.337, 11.773], [9.06, 3.06, 6.673], [9.16, 4.525, 7.317], [2.323, 1.757, 8.544], [10.352, 4.038, 11.161], [5.209, 5.076, 12.492], [1.923, 6.268, 10.662], [2.502, 4.258, 5.314], [5.231, 5.897, 5.536], [8.631, 7.722, 9.667], [8.908, 10.434, 17.628], [0.892, 1.212, 9.065], [1.892, 6.64, 9.106], [4.453, 7.535, 11.188], [0.782, 1.392, 16.119], [6.396, 6.218, 6.68], [1.985, 8.809, 12.21], [6.425, 4.864, 7.618], [9.197, 1.808, 7.706], [0.16, 3.078, 12.42], [5.918, 7.503, 7.536], [6.14, 3.351, 7.04], [2.119, 2.193, 6.991], [5.834, 2.175, 8.11], [2.938, 2.703, 9.78], [3.899, 4.96, 5.964], [3.534, 8.765, 11.72], [10.445, 3.09, 5.733], [4.702, 3.563, 6.291], [5.068, 4.578, 16.43], [3.561, 1.742, 12.348], [1.232, 4.841, 10.86], [1.099, 2.263, 14.767], [6.854, 4.901, 12.481], [4.06, 2.489, 10.982], [4.669, 3.958, 11.421], [9.298, 0.603, 10.225], [7.493, 2.953, 6.158], [4.442, 4.808, 13.912], [7.708, 6.878, 10.716], [9.762, 8.528, 10.463], [3.813, 1.884, 14.924], [9.209, 6.753, 8.524], [0.376, 6.528, 6.706], [5.028, 0.92, 8.775], [9.314, 10.085, 12.64], [9.854, 1.72, 9.189], [5.696, 10.062, 8.275], [9.309, 6.097, 7.076], [1.32, 4.409, 7.687], [3.928, 5.198, 15.45], [7.45, 9.996, 22.868], [7.909, 3.874, 16.777], [2.197, 2.261, 24.634], [5.701, 3.632, 23.158], [0.676, 0.674, 19.523], [9.322, 8.476, 21.038], [3.952, 6.216, 24.261], [5.583, 8.653, 21.066], [2.2, 3.631, 23.161], [4.006, 7.358, 20.512], [9.2, 8.882, 23.161], [5.756, 0.841, 20.992], [5.703, 5.07, 24.684], [7.441, 2.115, 20.552], [1.526, 6.516, 16.574], [7.449, 7.47, 22.677], [0.452, 6.217, 24.261], [0.448, 7.469, 22.676], [9.2, 7.512, 24.634], [0.499, 3.854, 19.113], [0.621, 7.308, 20.457], [5.702, 10.321, 24.684], [0.175, 2.331, 20.509], [2.121, 1.106, 17.016], [3.969, 5.955, 18.796], [9.091, 3.438, 21.161], [2.198, 7.511, 24.636], [10.326, 5.407, 16.664], [2.2, 8.881, 23.162], [7.452, 6.217, 24.26], [3.945, 7.469, 22.678], [8.946, 4.41, 14.306], [0.451, 0.968, 24.259], [0.45, 9.995, 22.87], [9.431, 9.91, 19.414], [7.453, 8.878, 19.268], [2.256, 8.602, 20.936], [3.867, 3.408, 19.033], [0.447, 2.219, 22.674], [2.178, 3.107, 20.98], [0.385, 8.609, 18.927], [8.146, 1.696, 17.28], [9.279, 4.756, 18.243], [9.2, 10.32, 24.684], [3.944, 2.219, 22.675], [4.156, 2.153, 20.623], [0.452, 4.746, 22.871], [2.201, 10.32, 24.685], [2.28, 5.988, 20.914], [5.698, 2.262, 24.63], [9.468, 6.133, 19.928], [2.322, 4.671, 19.442], [2.203, 5.069, 24.686], [3.951, 0.968, 24.259], [9.198, 2.262, 24.63], [3.951, 4.745, 22.871], [5.698, 7.512, 24.632], [9.201, 3.633, 23.158], [2.408, 4.699, 15.899], [7.451, 0.968, 24.257], [3.95, 9.995, 22.871], [10.119, 2.179, 16.863], [4.136, 8.609, 18.966], [5.7, 8.883, 23.16], [5.622, 9.987, 19.448], [7.446, 2.221, 22.674], [3.819, 0.698, 19.334], [7.679, 7.214, 20.341], [9.202, 5.071, 24.684], [5.861, 6.184, 20.435], [7.452, 4.748, 22.868], [7.538, 6.044, 18.47], [8.118, 7.479, 15.259], [2.248, 9.832, 18.586], [8.269, 7.093, 13.243], [4.97, 10.271, 13.834], [0.429, 4.07, 14.241], [3.525, 6.77, 15.582], [9.32, 5.183, 11.616], [5.705, 4.887, 18.717], [2.224, 8.747, 16.457], [5.991, 2.083, 13.305], [7.523, 0.286, 13.509], [8.999, 0.867, 20.761], [0.375, 10.423, 15.48], [7.874, 9.493, 15.068], [0.291, 7.684, 15.295], [6.355, 1.876, 16.136], [4.47, 8.774, 15.417], [1.486, 6.371, 18.532], [4.327, 1.74, 16.898], [7.092, 3.525, 14.917], [5.771, 3.424, 20.933], [8.511, 2.915, 18.903], [6.732, 1.16, 18.752]]}, "structure_after_r2SCAN": {"cell_angstrom": [10.5, 10.5, 30.0], "elements": "Si O O Si Si O O O O Si O O O Si O Si O Si O O O O Si O Si Si Si Si O O Si O O O Si Si Si Si O O O O Si O O O Si O O O O O O O O Si O O O O O O O O O Si O Si O Si O Si O O O Hf O O Hf O Hf Hf Hf O O Hf Hf O Hf O O O Hf O Hf O O O O O Hf Hf O O Hf O Hf O O O O O O Hf Hf O O Hf O O O O O Hf O Hf O O O Hf O Hf O O O Hf Hf O O Hf O O O O Po Dy O O Po O O Po O O Po O O O O O Dy O Po Po O O O", "tags": "01111010111010101101110001110011001101001000010100111111110111100010000121221121212121122221121111212221221111211112212212112222221221121211212111111111111111111111111", "positions_angstrom": [[6.169, 8.598, 8.696], [1.16, 9.886, 11.526], [9.794, 3.185, 9.878], [10.057, 9.923, 11.161], [8.134, 5.979, 12.078], [3.147, 6.063, 6.936], [3.58, 6.154, 10.703], [7.966, 6.501, 6.193], [5.438, 8.053, 10.03], [1.242, 8.58, 15.174], [8.409, 1.458, 14.45], [3.481, 0.656, 8.356], [4.773, 9.714, 16.696], [1.668, 5.991, 7.627], [5.201, 6.654, 12.383], [1.436, 3.488, 6.327], [2.159, 8.703, 13.789], [4.558, 1.127, 13.464], [7.749, 8.847, 8.887], [6.266, 7.019, 15.334], [5.127, 1.339, 10.337], [1.402, 7.208, 11.723], [9.06, 3.06, 6.673], [9.16, 4.525, 7.317], [2.323, 1.757, 8.544], [10.406, 3.961, 11.166], [5.31, 4.976, 12.461], [1.969, 6.152, 10.623], [2.502, 4.258, 5.314], [5.231, 5.897, 5.536], [8.673, 7.746, 9.656], [9.035, 9.788, 17.396], [0.892, 1.212, 9.065], [1.892, 6.64, 9.106], [4.475, 7.427, 11.141], [0.845, 0.915, 16.051], [6.396, 6.218, 6.68], [2.011, 8.665, 12.156], [6.425, 4.864, 7.618], [9.197, 1.808, 7.706], [0.192, 2.946, 12.371], [5.918, 7.503, 7.536], [6.14, 3.351, 7.04], [2.119, 2.193, 6.991], [5.834, 2.175, 8.11], [2.974, 2.703, 9.75], [3.899, 4.96, 5.964], [3.534, 8.659, 11.603], [10.445, 3.09, 5.733], [4.702, 3.563, 6.291], [5.326, 4.174, 16.336], [3.545, 1.686, 12.287], [1.309, 4.718, 10.819], [1.005, 1.883, 14.732], [6.942, 4.888, 12.39], [4.082, 2.454, 10.958], [4.75, 3.895, 11.367], [9.34, 0.606, 10.26], [7.493, 2.953, 6.158], [4.633, 4.55, 13.871], [7.821, 6.935, 10.783], [9.884, 8.548, 10.316], [3.879, 1.643, 14.838], [9.209, 6.753, 8.524], [0.376, 6.528, 6.706], [5.028, 0.92, 8.775], [9.312, 9.886, 12.577], [9.854, 1.72, 9.189], [5.696, 10.062, 8.275], [9.309, 6.097, 7.076], [1.32, 4.409, 7.687], [4.129, 4.792, 15.435], [7.744, 9.24, 22.7], [8.137, 3.305, 16.613], [2.491, 1.504, 24.466], [5.995, 2.875, 22.99], [0.95, -0.066, 19.343], [9.605, 7.782, 20.834], [4.246, 5.459, 24.093], [5.9, 7.901, 20.896], [2.494, 2.874, 22.993], [4.266, 6.637, 20.353], [9.494, 8.126, 22.993], [6.023, 0.112, 20.867], [5.997, 4.314, 24.517], [7.699, 1.388, 20.411], [1.702, 6.023, 16.51], [7.743, 6.714, 22.509], [0.746, 5.461, 24.093], [0.742, 6.713, 22.509], [9.494, 6.755, 24.466], [0.732, 3.117, 18.989], [0.874, 6.606, 20.287], [5.996, 9.564, 24.516], [0.488, 1.568, 20.38], [2.224, 0.599, 16.87], [4.228, 5.238, 18.734], [9.395, 2.652, 20.974], [2.492, 6.754, 24.468], [10.573, 4.756, 16.502], [2.494, 8.125, 22.994], [7.746, 5.46, 24.092], [4.239, 6.713, 22.51], [8.968, 4.16, 14.208], [0.745, 0.211, 24.091], [0.744, 9.238, 22.703], [9.671, 9.192, 19.144], [7.714, 8.159, 19.062], [2.522, 7.88, 20.724], [4.127, 2.695, 18.852], [0.741, 1.462, 22.507], [2.475, 2.378, 20.81], [0.625, 7.887, 18.671], [8.2, 1.087, 17.121], [9.52, 4.049, 18.124], [9.494, 9.564, 24.516], [4.238, 1.462, 22.507], [4.431, 1.444, 20.459], [0.746, 3.99, 22.704], [2.495, 9.563, 24.517], [2.521, 5.258, 20.775], [5.992, 1.505, 24.462], [9.726, 5.407, 19.799], [2.57, 3.963, 19.295], [2.497, 4.312, 24.518], [4.245, 0.211, 24.091], [9.492, 1.505, 24.462], [4.245, 3.989, 22.703], [5.992, 6.755, 24.465], [9.495, 2.876, 22.991], [2.64, 4.231, 15.88], [7.745, 0.212, 24.089], [4.244, 9.238, 22.703], [10.195, 1.616, 16.909], [4.422, 7.917, 18.808], [5.994, 8.126, 22.992], [5.888, 9.263, 19.34], [7.74, 1.465, 22.506], [4.095, 0.002, 19.174], [7.938, 6.526, 20.203], [9.496, 4.314, 24.516], [6.144, 5.457, 20.33], [7.746, 3.991, 22.701], [7.782, 5.365, 18.345], [8.164, 7.437, 15.3], [2.524, 9.158, 18.445], [8.379, 6.991, 13.32], [4.928, 10.043, 13.616], [0.422, 3.746, 14.304], [3.663, 6.346, 15.562], [9.435, 5.166, 11.611], [5.999, 4.194, 18.64], [2.342, 8.266, 16.342], [6.016, 1.83, 13.18], [7.478, 0.069, 13.297], [9.263, 0.146, 20.479], [0.439, 9.948, 15.382], [7.651, 9.357, 14.94], [0.423, 7.184, 15.199], [6.421, 1.455, 16.033], [4.512, 8.358, 15.086], [1.708, 5.667, 18.425], [4.386, 1.186, 16.763], [7.173, 3.177, 14.865], [6.039, 2.713, 20.742], [8.441, 2.386, 18.751], [6.908, 0.441, 18.583]]}, "notes_on_the_results": {"known_limit": "Where our DFT code holds a lanthanide's 4f shell in the core, it uses pslibrary's PAW files with an added f projector. That projector was set by agreement with VASP, so a repeat in VASP isn't wholly independent. "}, "run_times": ["melt and quench of 2 cells with the learned potential PET-MAD, 64 runs (167 atoms): 2,096 to 4,806 s each on 4 vCPUs (AMD EPYC, Intel Xeon).", "r²SCAN relaxation in our DFT code, 128 runs (167 atoms): 538 to 2,374 s each on 16 vCPUs (AMD EPYC, Intel Xeon).", "HSE06 single point in our DFT code, 4 runs (167 atoms): 766 to 1,958 s each on 16 vCPUs (AMD EPYC, Intel Xeon)."]}